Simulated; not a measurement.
{"formula": "SrIrF6", "space_group": "C2/m", "property": "refractive index and optical absorption", "method": {"name": "r²SCAN by independent particles, moved to HSE06's gap, without excitons, local fields, phonons or spin–orbit coupling", "program": "dft", "known_error": "We have no test on magnets, and in our tests on 54 other crystals with direct gaps over 1.2 eV, it missed the refractive index measured below the gap by 3% on average."}, "notes": ["Spin–orbit coupling, which is left out, may change the gap and this spectrum.", "The onsets share the error of HSE06's gap. In our one test on a magnet of a 4d or 5d metal HSE06's gap was about 2 eV wider than the measured one, and in 44 magnetic insulators of 3d metals it missed by 0.7 eV on average.", "Coordinates of k are in the reciprocal axes of the conventional cell.", "The remaining notes are on the crystal's structure and ground state.", "With spin–orbit coupling a gap in r²SCAN is usually too narrow, so it needn't be nearer the real one than the gap without.", "The magnetic orders were compared without spin–orbit coupling, which is strong on Ir, and can change which is lowest.", "r²SCAN can choose the wrong magnetic order, or give one to a crystal that really has none."], "caution": "Some of these results are doubtful; see the notes after them.", "structure": {"cell": {"a": 6.4, "b": 7.351, "c": 4.628, "beta": 101.79}, "sites": [["Sr", "2a", 0, 0, 0], ["Ir", "2d", 0, 0.5, 0.5], ["F", "4i", 0.204, 0, 0.5648], ["F", "8j", 0.1143, 0.321, 0.7926]], "relaxed_in": "r²SCAN", "starting_structure": "a guess, made by putting other elements into another crystal's structure, and relaxing or resizing it with learned potentials"}, "values": {"refractive_index_at_long_wavelengths": 1.67, "electronic_permittivity": 2.8, "refractive_index_at_589_nm": 1.76, "refractive_index_at_589_nm_by_polarisation": {"at 34° from c": 1.69, "at 46° from a": 1.79, "along b": 1.8}, "birefringence_at_long_wavelengths": 0.091, "birefringence_at_589_nm": 0.111, "abbe_number": null, "onset_of_direct_absorption_at_1_per_μm_eV": 2.26, "onset_above_band_gap_eV": 0.09, "onset_of_direct_absorption_at_10_per_μm_eV": 2.38, "direct_absorption_at_589_nm_per_μm": 0, "efficiency_of_an_ideal_solar_cell_0.5_μm_thick_by_direct_absorption_percent": 6.4}, "ground_state": {"method": "r²SCAN", "program": "dft", "energy_above_hull_meV_per_atom": 6, "magnetic_order": "ferromagnetic", "kind_of_order_is_decided_in_this_method": false}, "notes_on_the_results": {"notes": ["Every transition is moved up by 1.60 eV, which makes the least direct gap 2.16 eV, as in HSE06. That is also its band gap.", "The transition across r²SCAN's least direct gap, at the zone-boundary point k = (0, 1, 0), is forbidden or nearly so: its Kane energy 2|p|²/m is under 0.01 eV. No transition at that point up to 3.0 eV higher has a mean Kane energy of 1 eV.", "Some polarisation reaches 1 per μm at 2.23 eV, and at 2.33 eV all of them do, a spread of 0.09 eV. The first polarisation lies along b and the last perpendicular to the ab plane, 90° apart.", "Up to 9 eV, the mean ε₂, smoothed by 0.1 eV, has peaks of 0.81 at 2.4 eV, 0.99 at 5.5 eV and 1.4 at 6.3 eV.", "The mean index doesn't rise from 656 nm to 486, where it is 1.72 and 1.53, so it has no Abbe number.", "Sunlight (AM1.5G) offers 11.3 mA/cm² above the band gap of 2.16 eV, of which a film 500 nm thick on a mirror, with no reflection at its front, absorbs 3.8. With only the radiative loss of a perfect absorber with that gap, a film's efficiency would be 6.4%. That is as uncertain as the absorption near the edge.", "The shift exceeds the gap that it corrects, so the strength of the absorption near the edge is uncertain. Where that absorption is strong, the index is uncertain too, even at long wavelengths. In a magnet one shift for all transitions is crude, and those within an ion's own shell, which colour many such crystals, are missing. If p, d or f levels of Ir form a band edge, spin–orbit coupling mixes them, which can brighten a weak or forbidden transition, though not one that parity forbids, and can shrink the spread between polarisations.", "The remaining notes are on the crystal's structure and ground state.", "The crystal's relaxation began in space group R-3m with 8 atoms in the primitive cell, and didn't keep that symmetry.", "The crystal lies 6 meV per atom above another structure of this formula, one built by analogy with a form of BaIrF₆, in space group P-1.", "The magnetic order is undecided, since the lowest states are too close to rank with confidence.", "Without a U, the gap in r²SCAN of a compound with moments on an open d shell can be several times too narrow."]}, "run_times": {"this_property": ["HSE06 single point with band energies (8 atoms, 75 k-points, bands at 5 k-points, spin-polarised): 17 s on 16 vCPUs (AMD EPYC).", "r²SCAN single point with independent-particle optics (8 atoms, 392 k-points, 196-point k-mesh for the optics, 69 bands, k·p interpolation between the k-points, spin-polarised): 26 s on 16 vCPUs (AMD EPYC).", "r²SCAN single point with independent-particle optics (8 atoms, 392 k-points, 1 k-point for the optics, 21 empty bands, spin-polarised): 21 s on 16 vCPUs (AMD EPYC).", "Together these used 17 vCPU-minutes."]}}